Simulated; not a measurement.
{"formula": "CaBi2HfO6", "space_group": "R3", "property": "point defect", "of": {"defect": "Sn on Bi's site", "site": ["Bi", "3a", 0, 0, 0.7148]}, "method": {"name": "HSE06 supercell at one k-point, with the atoms held where r²SCAN left them after a search in PBEsol, and corrected for its size", "program": "VASP 6.6.1, with our DFT code for the band gap and the permittivities, and pydefect 0.10.1 for the correction"}, "notes": ["Only the nearest neighbours are listed, so longer bonds may be left out.", "In such a compound of Bi, HSE06's gap may be too wide as well as too narrow, and the levels' depths err with it.", "The remaining notes are on the crystal's structure and ground state.", "With spin–orbit coupling a gap in r²SCAN is usually too narrow, so it needn't be nearer the real one than the gap without."], "values": {"host_band_gap_eV": 4.29, "stable_charges": [1, -1], "transition_levels": [{"charges": "+1/-1", "above_valence_band_eV": 2.26, "below_conduction_band_eV": 2.03}]}, "structure": {"cell": {"a": 5.913, "c": 14.847}, "sites": [["Ca", "3a", 0, 0, 0], ["Bi", "3a", 0, 0, 0.2172], ["Bi", "3a", 0, 0, 0.7148], ["Hf", "3a", 0, 0, 0.5053], ["O", "9b", 0.0123, 0.4195, 0.78], ["O", "9b", 0.0284, 0.7519, 0.6079]], "relaxed_in": "r²SCAN", "starting_structure": "a calculated one from the Alexandria database"}, "ground_state": {"method": "r²SCAN", "program": "our DFT code", "energy_above_hull_meV_per_atom": 54, "magnetic_order": "none"}, "notes_on_the_results": {"notes": ["Charges from +1 to −1 were calculated, in a supercell of 60 atoms whose images lie 10.3 Å apart. There, at one mean-value k-point, away from Γ, VASP relaxed ten defect structures with PBEsol, and then, with r²SCAN, the best at each charge that the defect held. A relaxation stops, often at its first step in the second functional, once it is predicted to gain under 4 meV more in the first or 8 meV in the second, and that gain is counted. One that runs out of steps may have up to 50 meV left. The size correction (after Kumagai and Oba) uses a static permittivity of 24 to 36 by axis. Of two sites it is on the one that is lowest at a charge of −1, by 0.20 eV in PBEsol. Its other charges were started only there, and on another site its levels may differ.", "VASP then ran HSE06 on three of the defect's structures and on the perfect cell, with the atoms held. Those are the states that were stable in r²SCAN or might become so, and the hybrid hasn't tested any other charge. The valence-band top is the perfect cell's highest level, moved by r²SCAN's step from its k-point to the true top, and the gap of 4.3 eV is HSE06's by our DFT code. These values leave out spin–orbit coupling, which narrows the ground state's gap by 0.59 eV.", "As the Fermi level rises through the gap, the defect's charge goes from +1 to −1. (+1/−1) lies 2.26 eV above the valence-band top and 2.03 eV below the conduction-band bottom. It takes more than one electron at once (negative U), and there the charge 0 lies 0.58 eV higher.", "Counting from the valence-band top, the study from r²SCAN's energies, in the same gap, has (+1/−1) at 2.28 eV.", "At a charge of −1, it has 6 O at 2.23 to 2.80 Å, where Bi had 6 O at 2.22 to 2.63 Å. At a charge of +1, it has 6 O at 2.15 Å, where Bi had 6 O at 2.22 to 2.63 Å.", "The remaining notes are on the crystal's structure and ground state.", "Without spin–orbit coupling, a wide gap in r²SCAN of an oxide of Bi is typically within about 10% of the measured edge of absorption."], "on_the_method": {"known_error": "Twenty donors' levels were 0.13 eV from measured ones on average, but the eight deeper than 0.1 eV were 0.3 off and the worst 1.2."}}, "run_times": {"this_property": ["Our DFT code, r²SCAN single point (10 atoms, 4×4×4 k-mesh): 7 s on 4 vCPUs (AMD EPYC).", "Our DFT code, HSE06 single point with band energies (10 atoms, 50 k-points, bands at 2 k-points): 36 s on 16 vCPUs (AMD EPYC).", "Our DFT code, r²SCAN single point with band energies (10 atoms, 5×5×5 k-mesh, bands at 4 k-points): 10 s on 4 vCPUs (AMD EPYC).", "Our DFT code, r²SCAN DFPT Γ-point phonons, permittivity and Born charges with their ground state (10 atoms, 4×4×4 k-mesh, further k-points of its own for the field's response): 26 s on 16 vCPUs (AMD EPYC).", "pydefect, finite-size charge corrections, 11 runs: 2 to 3 s each on 4 vCPUs (AMD EPYC), summing to 32 s.", "Its runs, timed or not, include those on the perfect crystal, and the semilocal search for the defect's structures."]}}